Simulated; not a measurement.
{"formula": "Sr2AlVO6", "space_group": "Fm-3m", "property": "band gap", "method": {"name": "HSE06, without phonons or spin–orbit coupling, but for the values that name the coupling", "program": "dft", "known_error": "In our tests on 25 oxides of early transition metals to which it gave 2 to 4 eV, HSE06 missed the measured gap, mostly an edge of absorption, by 0.4 eV on average, and was usually too wide."}, "structure": {"cell": {"a": 7.591}, "sites": [["Sr", "8c", 0.25, 0.25, 0.25], ["Al", "4a", 0, 0, 0], ["V", "4b", 0.5, 0.5, 0.5], ["O", "24e", 0.252, 0, 0]], "relaxed_in": "r²SCAN", "starting_structure": "a calculated one from the Open Quantum Materials Database"}, "values": {"band_gap_eV": 2.58, "gap_type": "indirect", "valence_top_at": "Γ", "conduction_bottom_at": "X", "least_direct_gap_eV": 2.67, "least_direct_gap_at": "X", "band_gap_with_spin_orbit_eV": 2.58}, "ground_state": {"method": "r²SCAN", "program": "dft", "energy_above_hull_meV_per_atom": 78, "band_gap_eV": 1.52, "magnetic_order": "none"}, "notes_on_the_results": {"notes": ["Spin–orbit coupling doesn't change the gap in r²SCAN on this structure, and so is taken not to change HSE06's."]}, "run_times": {"this_property": ["HSE06 single point with band energies (10 atoms, 5×5×5 k-mesh, bands at 3 k-points): 12 s on 16 vCPUs (AMD EPYC).", "r²SCAN+SOC single point with band energies (10 atoms, 5×5×5 k-mesh, with a search for the band edges over many further k-points): 7 s on 16 vCPUs (Intel Xeon).", "Together these used 5.1 vCPU-minutes.", "Of these, the runs added for a study of the band edges with spin–orbit coupling (methods run: r²SCAN+SOC) used 1.9 vCPU-minutes.", "A calculation may also rest on runs that weren't added for it."]}}